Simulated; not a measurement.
{"material": "amorphous SiO₂/largely crystalline HfO₂ with an oxide layer of 75% Al and 25% V", "family": "dipole layers between amorphous silica and largely crystalline hafnia", "design": {"dopant": "V", "codopant": "Al", "share": 75}, "added_cations_1e14_per_cm2": {"Al": 5.44, "V": 1.81}, "method": "Learned potentials made this structure. NEP89 quenched the two films, and PET-MAD relaxed them, and then, with every mass set to 25 u, melted the middle of the stack at 5000 K, held it at 3200 K for 4.5 ps, cooled it to 1400 K in 9 ps and then to 100 K, and relaxed it. r²SCAN at 500 eV (PAW, Γ point, dipole correction) then relaxed it for up to 12 steps, towards 0.12 eV/Å. Atoms tagged 0 stayed where the potentials put them, and those tagged 2 moved as one body. The undoped stacks' and crystalline oxides' values were calculated beforehand in the DFT code, with the same PAW files. A threshold shift is the vacuum step of a blank, which is the same stack with a layer of HfO₂, less this stack's.", "check_against_measurements": "This method missed its check: for six elements, differences between mean shifts were 0.32 V off, where 0.25 was allowed and predicting no change gives 0.44. That supports a large change's direction, and not its size. The other quantities are unchecked. Measured with Al alone, in other stacks: +40 mV for each 10¹⁴/cm² (Suarez-Segovia et al., IEEE Electron Device Letters), and +0.12 V for 0.56 nm of its oxide (Zheng et al., IEEE Transactions on Electron Devices, 2022). No measured shift was compared for V.", "limits": "There is no silicon channel, gate metal or fixed charge, and the layer was put at the interface by hand. The potentials have no explicit long-range electrostatics. PET-MAD's energies favour large dipoles more than r²SCAN's do, so it probably exaggerates differences between layers. The slab's free faces can set its gap. The melt's height is fixed by an assumed volume for each oxide, which the added thickness mostly repeats.", "note": "This is one small glass. Its step scatters from glass to glass by 0.6 to 1.2 V, depending on the layer, so only the mean of many is a prediction. A state's shares are as the DFT code divides it among the atoms, and another division would give other shares.", "zero_of_the_shifts": "The blank only adds HfO₂ to HfO₂, which should shift nothing, yet its vacuum step lies 0.26 ± 0.05 V from that of the stack with no layer, for an unknown cause. So the zero of these shifts is unsure by about that much, and those from the blank were mostly more negative than the measured ones.", "threshold_shift_of_all_cells_V": {"mean": 0.284, "standard_error": 0.077, "cells": 127, "mean_from_the_stack_with_no_layer": 0.555}, "r2SCAN": {"vacuum_step_hafnia_less_silica_eV": -1.045, "slab_gap_eV": 2.935, "highest_filled_state_shares": {"O": 0.94, "Si": 0.0, "Hf": 0.05, "Al": 0.0, "V": 0.0}, "lowest_empty_state_shares": {"O": 0.29, "Si": 0.01, "Hf": 0.02, "Al": 0.0, "V": 0.69}, "threshold_shift_V": 0.591, "largest_force_left_eV_per_angstrom": 0.091, "dopants": {"Al": {"effective_coordination_number": 4.07, "oxygen_bond_angstrom": 1.789, "share_of_its_oxygens_on_Si": 0.54, "share_of_its_oxygens_on_Hf": 0.54}, "V": {"effective_coordination_number": 3.88, "oxygen_bond_angstrom": 1.72, "share_of_its_oxygens_on_Si": 0.44, "share_of_its_oxygens_on_Hf": 0.67}}, "Si_O_Si_bridges": 39, "oxygens_on_one_Si": 19, "O_O_bonds": 0}, "structure_from_the_learned_potentials": {"cell_angstrom": [10.5, 10.5, 29.0], "elements": "O O Si Si Si O O O Si O O Si O O Si O Si O Si Si O O O O O Si O Si O O O O Si O Si Si O O Si O O O O Si O O O O O O Si O O Si O O O O O O Si O Si O Si Si O O O Si Si O O O O O O O Hf O O Hf O Hf O Hf Hf O Hf O Hf Hf O O Hf O O O Hf O O O O O O Hf O O Hf O O Hf O O Hf O Hf O Hf O Hf Hf Hf O Hf O Hf O O O Hf O O O O O O O O O Hf O O Hf O Al Al O Al O O O Al Al O O V O O O V O Al O O O", "tags": "1110001110011001101110100001111000000010001001111010111100111110101110002211112111212211122112112221222112211121111121111221221112121211221111121111111111111111111111", "positions_angstrom": [[5.386, 10.411, 10.949], [9.689, 0.777, 10.468], [0.704, 6.056, 10.923], [5.177, 0.056, 6.861], [10.236, 8.836, 7.246], [8.065, 0.122, 8.56], [2.705, 3.229, 12.118], [2.773, 0.059, 10.698], [7.061, 2.519, 11.708], [1.141, 4.42, 7.64], [4.697, 5.555, 5.68], [1.274, 3.087, 11.467], [7.765, 3.937, 11.739], [2.021, 5.082, 5.275], [1.091, 3.98, 6.074], [1.325, 8.936, 14.959], [4.918, 1.552, 13.866], [6.965, 6.523, 6.823], [9.093, 10.041, 9.65], [4.688, 5.048, 9.459], [1.063, 6.356, 9.36], [5.476, 10.496, 8.424], [8.082, 6.86, 9.198], [4.266, 1.364, 6.461], [8.49, 2.088, 6.831], [3.159, 6.142, 5.806], [2.283, 10.496, 5.49], [5.485, 0.963, 9.73], [0.516, 4.484, 11.169], [1.47, 2.283, 10.077], [4.451, 6.616, 9.895], [9.384, 10.019, 6.45], [2.674, 8.983, 6.004], [4.204, 9.258, 6.581], [2.622, 1.268, 6.474], [8.585, 3.684, 6.487], [8.774, 4.814, 7.667], [2.877, 6.382, 7.393], [2.62, 1.285, 9.584], [6.706, 0.15, 6.254], [2.934, 7.616, 5.122], [1.292, 8.655, 6.835], [10.265, 10.301, 12.761], [8.154, 0.487, 6.982], [1.854, 2.555, 5.895], [8.406, 9.001, 10.69], [3.136, 4.551, 9.232], [8.445, 5.544, 14.08], [5.121, 4.355, 10.849], [9.471, 7.399, 7.054], [3.421, 5.625, 14.937], [7.084, 4.106, 5.896], [7.256, 6.786, 11.716], [9.647, 1.122, 12.047], [6.672, 1.98, 10.213], [3.731, 2.464, 14.451], [10.009, 3.853, 5.641], [5.543, 4.683, 8.044], [5.979, 1.343, 15.025], [9.692, 6.623, 11.305], [8.308, 7.395, 10.692], [4.785, 1.022, 17.573], [4.0, 10.072, 11.712], [2.164, 1.002, 8.033], [5.625, 9.992, 17.761], [2.068, 5.464, 8.456], [0.179, 2.308, 12.394], [4.143, 1.882, 9.576], [4.171, 0.335, 13.139], [8.352, 6.4, 7.686], [6.032, 5.204, 6.57], [10.206, 9.215, 8.827], [9.357, 3.306, 22.234], [1.851, 10.167, 21.615], [1.942, 1.679, 20.062], [4.241, 6.964, 15.367], [1.95, 7.795, 17.787], [8.48, 2.122, 15.889], [3.294, 8.567, 22.063], [6.665, 6.243, 16.452], [7.727, 4.429, 20.272], [2.658, 2.578, 16.068], [9.936, 8.651, 23.878], [5.873, 3.744, 20.897], [1.882, 1.572, 23.54], [3.063, 1.531, 21.877], [8.457, 6.84, 15.492], [5.112, 5.758, 20.982], [3.761, 5.005, 18.272], [4.111, 3.349, 22.029], [8.668, 1.388, 22.029], [8.606, 8.901, 18.389], [7.228, 3.726, 17.612], [6.792, 4.723, 22.774], [5.871, 10.491, 21.02], [1.508, 5.224, 17.978], [9.748, 7.001, 21.992], [7.194, 7.714, 23.805], [5.919, 6.587, 22.853], [9.663, 8.236, 16.831], [9.862, 10.142, 21.738], [1.487, 3.523, 21.74], [1.963, 8.619, 23.693], [6.824, 1.907, 21.202], [0.86, 3.379, 15.86], [0.608, 6.893, 23.453], [1.705, 6.783, 21.755], [2.753, 2.862, 18.103], [8.593, 4.839, 18.463], [2.577, 5.071, 20.018], [1.874, 4.998, 23.763], [1.044, 3.594, 19.585], [9.341, 8.088, 14.12], [10.434, 8.519, 19.528], [1.006, 9.395, 16.922], [10.116, 0.122, 18.076], [8.702, 5.211, 21.994], [7.507, 9.144, 20.16], [1.19, 6.876, 19.584], [4.452, 1.344, 20.235], [0.531, 0.094, 20.013], [3.005, 5.144, 22.054], [0.494, 3.355, 23.434], [8.018, 6.835, 18.805], [8.364, 8.51, 22.4], [9.878, 1.39, 23.722], [6.196, 7.424, 19.775], [10.284, 5.233, 19.988], [7.134, 0.311, 17.812], [7.361, 10.304, 22.398], [6.751, 2.023, 16.756], [9.898, 5.181, 23.774], [2.422, 10.187, 18.519], [5.378, 8.359, 21.616], [7.413, 6.871, 21.402], [2.881, 8.072, 20.133], [3.924, 6.734, 23.115], [4.29, 10.491, 22.301], [4.493, 9.072, 16.9], [9.861, 1.644, 20.376], [10.17, 1.813, 16.691], [5.07, 9.452, 19.282], [1.822, 5.801, 15.094], [0.67, 10.24, 23.328], [10.062, 3.195, 18.215], [4.264, 3.908, 12.309], [0.779, 5.133, 16.336], [1.952, 6.633, 11.732], [3.484, 8.551, 18.473], [5.61, 2.564, 12.669], [1.594, 0.919, 16.344], [3.883, 8.538, 12.055], [3.396, 1.265, 18.808], [8.12, 5.456, 12.422], [9.848, 10.479, 15.486], [9.589, 5.552, 16.659], [10.336, 9.432, 14.267], [6.716, 8.24, 15.01], [6.646, 8.529, 17.658], [8.094, 1.464, 12.422], [5.692, 7.612, 16.131], [3.734, 4.53, 16.217], [3.543, 7.101, 11.277], [5.066, 3.867, 19.094], [4.042, 5.184, 13.501], [4.577, 6.867, 18.46]]}, "structure_after_r2SCAN": {"cell_angstrom": [10.5, 10.5, 29.0], "elements": "O O Si Si Si O O O Si O O Si O O Si O Si O Si Si O O O O O Si O Si O O O O Si O Si Si O O Si O O O O Si O O O O O O Si O O Si O O O O O O Si O Si O Si Si O O O Si Si O O O O O O O Hf O O Hf O Hf O Hf Hf O Hf O Hf Hf O O Hf O O O Hf O O O O O O Hf O O Hf O O Hf O O Hf O Hf O Hf O Hf Hf Hf O Hf O Hf O O O Hf O O O O O O O O O Hf O O Hf O Al Al O Al O O O Al Al O O V O O O V O Al O O O", "tags": "1110001110011001101110100001111000000010001001111010111100111110101110002211112111212211122112112221222112211121111121111221221112121211221111121111111111111111111111", "positions_angstrom": [[5.441, 10.436, 10.936], [9.745, 0.757, 10.452], [0.738, 6.049, 10.927], [5.177, 0.056, 6.861], [10.236, 8.836, 7.246], [8.065, 0.122, 8.56], [2.771, 3.232, 12.145], [2.826, 0.074, 10.699], [7.154, 2.515, 11.654], [1.141, 4.42, 7.64], [4.697, 5.555, 5.68], [1.342, 3.085, 11.486], [7.859, 3.932, 11.686], [2.021, 5.082, 5.275], [1.091, 3.98, 6.074], [1.528, 8.886, 14.891], [5.078, 1.516, 13.822], [6.965, 6.523, 6.823], [9.096, 10.036, 9.649], [4.702, 5.041, 9.457], [1.061, 6.35, 9.36], [5.476, 10.496, 8.424], [8.09, 6.858, 9.201], [4.266, 1.364, 6.461], [8.49, 2.088, 6.831], [3.159, 6.142, 5.806], [2.283, 10.496, 5.49], [5.522, 0.981, 9.713], [0.577, 4.48, 11.199], [1.527, 2.298, 10.086], [4.488, 6.609, 9.896], [9.384, 10.019, 6.45], [2.674, 8.983, 6.004], [4.204, 9.258, 6.581], [2.622, 1.268, 6.474], [8.585, 3.684, 6.487], [8.774, 4.814, 7.667], [2.877, 6.382, 7.393], [2.659, 1.29, 9.576], [6.706, 0.15, 6.254], [2.934, 7.616, 5.122], [1.292, 8.655, 6.835], [10.345, 10.279, 12.755], [8.154, 0.487, 6.982], [1.854, 2.555, 5.895], [8.425, 8.992, 10.698], [3.139, 4.566, 9.243], [8.611, 5.486, 14.039], [5.159, 4.325, 10.821], [9.471, 7.399, 7.054], [3.606, 5.573, 14.942], [7.084, 4.106, 5.896], [7.298, 6.754, 11.741], [9.722, 1.096, 12.033], [6.731, 1.983, 10.166], [3.925, 2.452, 14.428], [10.009, 3.853, 5.641], [5.543, 4.683, 8.044], [6.167, 1.289, 14.951], [9.704, 6.578, 11.303], [8.315, 7.386, 10.697], [5.042, 0.927, 17.556], [4.062, 10.076, 11.698], [2.164, 1.002, 8.033], [5.873, 9.894, 17.75], [2.068, 5.464, 8.456], [0.25, 2.281, 12.392], [4.178, 1.896, 9.554], [4.268, 0.313, 13.136], [8.352, 6.4, 7.686], [6.032, 5.204, 6.57], [10.206, 9.215, 8.827], [9.623, 3.228, 22.217], [2.117, 10.088, 21.598], [2.214, 1.596, 20.042], [4.468, 6.88, 15.391], [2.184, 7.725, 17.771], [8.717, 2.0, 15.851], [3.559, 8.489, 22.046], [6.9, 6.127, 16.468], [7.978, 4.337, 20.255], [2.874, 2.495, 16.062], [10.201, 8.572, 23.861], [6.132, 3.65, 20.871], [2.147, 1.494, 23.523], [3.328, 1.452, 21.86], [8.666, 6.738, 15.479], [5.378, 5.686, 20.963], [3.99, 4.919, 18.254], [4.376, 3.27, 22.012], [8.934, 1.309, 22.012], [8.858, 8.774, 18.392], [7.481, 3.582, 17.597], [7.058, 4.645, 22.757], [6.14, 10.411, 21.011], [1.723, 5.144, 17.972], [10.014, 6.922, 21.976], [7.46, 7.635, 23.788], [6.185, 6.509, 22.836], [9.901, 8.134, 16.811], [10.128, 10.064, 21.721], [1.752, 3.444, 21.723], [2.228, 8.54, 23.676], [7.091, 1.826, 21.185], [1.086, 3.298, 15.869], [0.874, 6.815, 23.436], [1.971, 6.704, 21.738], [3.009, 2.782, 18.088], [8.826, 4.716, 18.451], [2.831, 4.988, 19.999], [2.14, 4.919, 23.746], [1.283, 3.506, 19.585], [9.524, 8.021, 14.105], [10.677, 8.42, 19.539], [1.247, 9.303, 16.867], [10.377, 0.025, 18.065], [8.967, 5.132, 21.978], [7.755, 9.069, 20.144], [1.435, 6.792, 19.578], [4.726, 1.277, 20.216], [0.799, 0.005, 19.995], [3.271, 5.065, 22.037], [0.759, 3.277, 23.417], [8.269, 6.729, 18.802], [8.63, 8.432, 22.383], [10.143, 1.312, 23.705], [6.433, 7.329, 19.77], [10.531, 5.137, 19.998], [7.382, 0.191, 17.735], [7.627, 10.225, 22.381], [6.981, 1.915, 16.69], [10.164, 5.103, 23.758], [2.682, 10.114, 18.501], [5.644, 8.28, 21.599], [7.676, 6.8, 21.386], [3.137, 7.991, 20.117], [4.189, 6.655, 23.098], [4.555, 10.413, 22.284], [4.736, 8.984, 16.893], [10.158, 1.575, 20.365], [10.395, 1.725, 16.692], [5.315, 9.376, 19.274], [2.011, 5.768, 15.106], [0.935, 10.162, 23.311], [10.295, 3.102, 18.208], [4.352, 3.878, 12.301], [0.993, 5.053, 16.337], [1.984, 6.648, 11.724], [3.719, 8.475, 18.46], [5.712, 2.537, 12.613], [1.813, 0.831, 16.322], [3.94, 8.539, 12.022], [3.656, 1.187, 18.796], [8.252, 5.443, 12.38], [10.054, 10.375, 15.494], [9.798, 5.449, 16.639], [10.509, 9.368, 14.234], [6.942, 8.153, 15.055], [6.876, 8.405, 17.689], [8.167, 1.449, 12.382], [5.922, 7.503, 16.169], [3.919, 4.458, 16.195], [3.578, 7.099, 11.266], [5.312, 3.81, 19.074], [4.194, 5.154, 13.493], [4.804, 6.785, 18.429]]}, "run_times": ["melt and quench of 2 cells with the learned potential PET-MAD, 64 runs (166 atoms): 2,394 to 5,449 s each on 4 vCPUs (AMD EPYC, Intel Xeon).", "r²SCAN relaxation, 128 runs (166 atoms): 111 to 646 s each on 16 vCPUs (AMD EPYC, Intel Xeon).", "HSE06 single point, 4 runs (166 atoms): 408 to 1,117 s each on 16 vCPUs (AMD EPYC, Intel Xeon)."]}